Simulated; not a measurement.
{"formula": "Sc6Sb2P", "space_group": "P-62m", "property": "electric field gradients and quadrupole couplings", "method": {"name": "r²SCAN", "program": "dft", "known_error": "In our tests on 74 crystals, none a known magnet or with a U, 83 quadrupole couplings lay typically 10% from the measured ones, but small ones can be far off, and in four salts with nearly degenerate d orbitals Fe's Mössbauer splittings were mostly 1.6 to 3 times too large."}, "notes": ["The gradients are for atoms at rest. Vzz is the tensor's principal value of largest size. A coupling is the size of eQVzz/h, for the isotope's tabulated quadrupole moment Q (Stone, IAEA, INDC(NDS)-0833, 2021). A site's number counts its element's sites in the structure's order.", "Spin–orbit coupling is left out, which can move the gradients at and beside Sb. In our tests it moved some heavy elements' by next to nothing, and Bi's in Bi₂Se₃ by over half."], "caution": "Some of these results are doubtful; see the notes after them.", "values": {"sites": {"Sc1": {"Vzz_1e21_V_per_m2": 1.65, "asymmetry": 0.29, "isotope": "45Sc", "quadrupole_coupling_size_MHz": 8.8, "highest_NQR_line_MHz": 1.87}, "Sc2": {"Vzz_1e21_V_per_m2": 1.47, "asymmetry": 0.09, "isotope": "45Sc", "quadrupole_coupling_size_MHz": 7.8, "highest_NQR_line_MHz": 1.67}, "Sb": {"Vzz_1e21_V_per_m2": -1.04, "asymmetry": 0.28, "Vzz_axis": "along c", "isotope": "121Sb", "quadrupole_coupling_size_MHz": 13.7, "highest_NQR_line_MHz": 4.04}, "P": {"Vzz_1e21_V_per_m2": -3.01, "asymmetry": 0.05}}}, "structure": {"cell": {"a": 7.556, "c": 3.918}, "sites": [["Sc", "3f", 0.2415, 0, 0], ["Sc", "3g", 0.606, 0, 0.5], ["Sb", "2c", "1/3", "2/3", 0], ["P", "1b", 0, 0, 0.5]], "relaxed_in": "r²SCAN", "starting_structure": "a calculated one from the Alexandria database"}, "ground_state": {"method": "r²SCAN", "program": "dft", "energy_above_hull_meV_per_atom": 27, "magnetic_order": "ferromagnetic", "kind_of_order_is_decided_in_this_method": false}, "notes_on_the_results": {"notes": ["By Löwdin's projections, Sb's p orbital along the axis of Vzz holds 1.35 electrons, and the two across it 1.35 each on average. These counts move charge from anions to cations, so they compare only between sites with like neighbours, and to about 0.03 electron. In our tests an imbalance of under 0.2 electron followed the gradient poorly.", "At Sc1, Sc2 and P, a coarser mesh of k-points may change the gradient by up to a quarter, or by 0.04 × 10²¹ V/m² where it is small.", "The gradients are those of the magnetic state, whose order, uneven filling of the orbitals or slight distortion can give a site a gradient or an asymmetry that the structure's symmetry forbids. Where it makes a site's atoms differ, the largest is given. Vzz runs from −1.10 to +1.65 at Sc1 and from −0.88 to +1.47 at Sc2. An NQR line leaves out the hyperfine field of that order, which would split it.", "The remaining notes are on the crystal's structure and ground state.", "The magnetic order is undecided, since the lowest states are too close to rank with confidence. DFT often gives a metal weak moments that the real one lacks, so this one's may not be real.", "In its magnetic order, a distortion shifts atoms by up to 0.02 Å, which is averaged out in the structure that is given."]}, "run_times": {"this_property": ["r²SCAN single point with electric field gradients, 2 runs (9 atoms, spin-polarised): 2.0 min (1,040 k-points) and 4.9 min (2,112 k-points) on 16 vCPUs (AMD EPYC).", "r²SCAN single point (9 atoms, 624 k-points, spin-polarised): 93 s on 16 vCPUs (AMD EPYC).", "Together these used 2.3 vCPU-hours."]}}